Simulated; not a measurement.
{"formula": "Sr2InAl7", "space_group": "P-4m2", "property": "Bader charges", "method": {"name": "r²SCAN, with Bader's analysis of the density", "program": "our DFT code", "known_error": "In our tests on over 100 crystals, our DFT code's and VASP's mean charges of an element differed by 0.01 e in the median, and by about 0.3 e at most, in perchlorates, where our DFT code's match a calculation with all the electrons."}, "notes": ["Sites are numbered by element in the order of the structure's list, and are given only where an element's atoms differ by 0.05 e or more.", "A Bader charge is not an oxidation state: in a salt it's usually smaller, and in an alloy it also counts how the atoms share the space.", "Our own script averages the atoms' charges, and gives any maximum of the density on a bond between two like atoms of a non-metal or metalloid to those atoms.", "Electrons between the atoms, as in an electride, count as an atom's unless the density has a maximum there."], "structure": {"cell": {"a": 4.525, "c": 11.252}, "sites": [["Sr", "2g", 0, 0.5, 0.2551], ["In", "1a", 0, 0, 0], ["Al", "1b", 0.5, 0.5, 0], ["Al", "1c", 0.5, 0.5, 0.5], ["Al", "1d", 0, 0, 0.5], ["Al", "2g", 0, 0.5, 0.6298], ["Al", "2g", 0, 0.5, 0.8607]], "relaxed_in": "r²SCAN", "starting_structure": "a calculated one from the Alexandria database"}, "values": {"mean_charges_e": {"Sr": 1.35, "In": -0.94, "Al": -0.25}, "charges_of_unlike_sites_e": {"Al1": -0.16, "Al2": -0.18, "Al3": -0.17, "Al4": -0.25, "Al5": -0.38}, "mean_basin_volumes_Å3": {"Sr": 20.1, "In": 30.2, "Al": 22.9}}, "ground_state": {"method": "r²SCAN", "program": "our DFT code", "energy_above_hull_meV_per_atom": 24, "magnetic_order": "none"}, "run_times": {"this_property": ["Our DFT code, r²SCAN single point with Bader charges (10 atoms, 384 k-points): 27 s on 4 vCPUs (AMD EPYC)."]}}